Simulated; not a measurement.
{"formula": "VBO4", "space_group": "P-1", "property": "refractive index and optical absorption", "method": {"name": "r²SCAN by independent particles, moved to HSE06's gap, without excitons, local fields, phonons or spin–orbit coupling", "program": "dft", "known_error": "In our tests on 54 crystals with direct gaps over 1.2 eV, it missed the refractive index measured below the gap by 3% on average, while Abbe numbers were about a quarter too high, and absorption near the edge was often only half the measured."}, "notes": ["The onsets share the error of HSE06's gap. In our tests on 35 oxides of early transition metals to which it gave over 4 eV, HSE06's gap was always wider than the measured one, mostly an edge of absorption, by 1.0 eV on average.", "Coordinates of k are in the reciprocal axes of the conventional cell.", "The remaining notes are on the crystal's structure and ground state.", "In our tests on thirteen oxides of pentavalent V, the gap in r²SCAN was from 13% narrower than the measured one to 30% wider, and more often wider."], "caution": "The crystal's structure or ground state is in some doubt; see the notes after the results.", "structure": {"cell": {"a": 7.875, "b": 8.218, "c": 7.892, "alpha": 106.54, "beta": 93.33, "gamma": 116.9}, "sites": [["V", "2i", 0.0035, 0.2659, 0.1503], ["V", "2i", 0.3086, 0.4009, 0.6875], ["V", "2i", 0.4312, 0.0336, 0.2805], ["B", "2i", 0.0041, 0.9333, 0.2425], ["B", "2i", 0.3167, 0.6032, 0.4261], ["B", "2i", 0.3925, 0.746, 0.9594], ["O", "2i", 0.0089, 0.1193, 0.2646], ["O", "2i", 0.0614, 0.1878, 0.9512], ["O", "2i", 0.1315, 0.1701, 0.6603], ["O", "2i", 0.1597, 0.5118, 0.267], ["O", "2i", 0.2003, 0.9697, 0.3115], ["O", "2i", 0.2236, 0.766, 0.9026], ["O", "2i", 0.2392, 0.4975, 0.5521], ["O", "2i", 0.3872, 0.8114, 0.5221], ["O", "2i", 0.3438, 0.5446, 0.9074], ["O", "2i", 0.4589, 0.1648, 0.1435], ["O", "2i", 0.4672, 0.8466, 0.1535], ["O", "2i", 0.481, 0.5825, 0.367]], "relaxed_in": "r²SCAN", "starting_structure": "a calculated one from the Materials Project"}, "values": {"refractive_index_at_long_wavelengths": 2.01, "electronic_permittivity": 4.04, "refractive_index_at_589_nm": 2.08, "refractive_index_at_589_nm_by_polarisation": {"at 40° from c": 2.05, "at 46° from b": 2.07, "at 34° from a": 2.1}, "birefringence_at_long_wavelengths": 0.042, "birefringence_at_589_nm": 0.049, "abbe_number": 20, "onset_of_direct_absorption_at_1_per_μm_eV": 4.25, "onset_above_band_gap_eV": 0.06, "onset_of_direct_absorption_at_10_per_μm_eV": 4.64, "direct_absorption_at_589_nm_per_μm": 0, "efficiency_of_an_ideal_solar_cell_0.5_μm_thick_by_direct_absorption_percent": 0.0}, "ground_state": {"method": "r²SCAN", "program": "dft", "energy_above_hull_meV_per_atom": 47, "magnetic_order": "none"}, "notes_on_the_results": {"notes": ["Every transition is moved up by 1.22 eV, which makes the least direct gap 4.23 eV, as in HSE06. The band gap in HSE06 is 4.18 eV, and without phonons nothing is absorbed between the two.", "The transition across r²SCAN's least direct gap, at the zone-boundary point k = (0, 0.5, −0.5), is forbidden or nearly so: its Kane energy 2|p|²/m is under 0.01 eV. The first transition at that point whose mean Kane energy is 1 eV or more lies 1.08 eV higher.", "Some polarisation reaches 1 per μm at 4.23 eV, and at 4.41 eV all of them do, a spread of 0.19 eV. The first polarisation lies at 48° from c and the last at 28° from b, 71° apart.", "Up to 11 eV, the mean ε₂, smoothed by 0.1 eV, has peaks of 5.9 at 5.2 eV and 6.2 at 7.0 eV.", "The remaining notes are on the crystal's structure and ground state.", "The crystal's relaxation moved far from the starting structure.", "Another structure of this formula, one from the Materials Project in space group I-4, lies 30 meV per atom below the crystal."]}, "run_times": {"this_property": ["HSE06 single point with band energies (36 atoms, 3×3×3 k-mesh, bands at 7 k-points): 61 s on 32 vCPUs (Intel Xeon).", "r²SCAN single point with independent-particle optics (36 atoms, 48 k-points, 247 bands, k·p interpolation between the k-points): 1.9 min on 16 vCPUs (Intel Xeon).", "r²SCAN single point with independent-particle optics (36 atoms, 48 k-points, 1 k-point for the optics, 84 empty bands): 44 s on 16 vCPUs (Intel Xeon).", "Together these used 75 vCPU-minutes."]}}